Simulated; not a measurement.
{"fragment": "Pt", "formula": "Pt", "covered_by": "Si*, 25 in the cell, or 15.8 a nm²", "face": "PtSi(011)", "about": "Part of a network of reactions for the thermal atomic layer deposition of PtSi on itself. The slab was cut from the crystal at rev-vdW-DF2's lattice (a = 5.657, b = 3.626, c = 5.967 Å), and is 8.2 Å thick, with its lowest 50% of atoms held and Si outermost. In rev-vdW-DF2 it had the lowest surface energy of 37 endings of 9 low-index faces that aren't polar, each in its smallest cell, at chemical potentials midway between those of the film's equilibria with its two neighbouring solids. In rev-vdW-DF2's tests of this slab with Cl, CO and an adatom, a finer k-mesh than the energies' moved an energy of adsorption by up to 0.02 eV (1.4%), and more held layers by 0.11 eV (9.7%), where the percentages are of those energies' mean size.", "method": "Plane-wave PAW DFT in our DFT code. rev-vdW-DF2 made the structures and vibrations, from starts that learned potentials proposed, and r²SCAN+rVV10, optB88-vdW and RPBE are single points on those structures. optB88-vdW is close kin to rev-vdW-DF2, so their agreement shows little. RPBE has no dispersion, so it binds large fragments too weakly, to the slab and to each other. A star marks what is adsorbed. Energies are electronic, with no zero-point energy unless they say so. PET-MAD ran with D3 dispersion. The slab is Pt48Si48, with its lowest 48 atoms held, in a cell of 1.58 nm² by 25 Å, with a dipole correction. Its k-mesh is 2×2 shifted for structures and 2×2 shifted for energies, which are extrapolated from a Gaussian smearing of 0.2 eV. Each energy had a search for lower electronic states. rev-vdW-DF2's also tested for a magnet, and the other methods have spin only where it found one. In a bond or a structure the slab's atoms are marked (s) and the layer's (l), and z is from the slab's highest atom under the layer alone. Atoms count as bonded within 1.22 times the sum of their covalent radii plus 0.1 Å, and hollows of different stacking aren't told apart. Wavenumbers are with the slab held still, so by the reduced mass the stretch of a bond to one of its atoms is too low, by up to about half where that atom is much the lighter. The layer is held still too, so the stretch of a heavy atom's bond to one of its light atoms can be several times too low. The layer serves as the surface. Its atoms stay near their places in the lowest arrangement found in which all touch the slab, and none of the slab's moves by over about 1.8 Å. Each energy is taken against that layer alone. Whatever the equation names is added to the whole layer. Whether such a layer would form, or last at a process's temperature, isn't tested here.", "the_layer_alone_in_rev-vdW-DF2": {"copies_by_their_bonds": {"Si to 1 Pt and 1 Si": 13, "Si to 1 Si": 7, "Si to 1 Pt and 2 Si": 2, "Si to 2 Pt and 1 Si": 2, "no bond to the slab": 1}, "contacts_of_bonding_length_between_copies": {"Si–Si": 39}, "it_rebuilds_the_face": "It moves atoms of the slab by up to about 0.8 Å."}, "known_errors": ["Against 9 binding energies of H, O and small molecules on Ru, Rh and Ir, derived from measurements, the mean absolute error was 0.33 eV (29% of the mean size) in rev-vdW-DF2, 0.49 (43%) in r²SCAN+rVV10, 0.33 (29%) in optB88-vdW and 0.29 (25%) in RPBE. In rev-vdW-DF2, all of them were too strong. RPBE's error is mostly that of NH₃ and two alkanes, which it binds too weakly or not at all. In rev-vdW-DF2, 7 differences between them of over 0.2 eV (0.61 on average) were 25% off, and 100% had the right sign. So rev-vdW-DF2 missed our pass mark (0.2 eV and 25%, with differences under 50% off and 85% right in sign). Trends between faces are barely tested. No measured case had a halogen, a precursor or a large ligand, or was on Mo or a compound.", "That check is of clean faces. Among spectators only two values were checked, water's binding among O on Ru and CO's barrier to burning among O on Rh (with 0.44 of a layer, against the measured 0.5), and the mean absolute error was 0.18 eV (20% of the mean size) in rev-vdW-DF2, 0.33 (37%) in r²SCAN+rVV10, 0.18 (21%) in optB88-vdW and 0.27 (30%) in RPBE. These are too few for a pass.", "A lower arrangement may exist. A fragment that is no step's reactant has seldom had such a start.", "Of 161 random states and tops on covered faces, a search twice as long from another seed found one lower by over 0.1 eV for 29 (18%), by 1.12 eV at most, and only a higher one for 25. It found one for 1 of the 2 that had none.", "In 14 random cases with no spin in the narrower cells, VASP's r²SCAN+rVV10 gave the saddles' heights over their two ends within 0.008 eV of this program's on average (1.0% of their mean size), and 0.04 eV at worst."], "search": "The learned potential PET-MAD relaxed 32 starts. Another learned potential relaxed the lowest again, with more starts. DFT relaxed 4 of the proposed structures.", "reaction": "Pt(solid) → Pt*", "its_energy_eV": {"covered": {"rev-vdW-DF2": -0.92, "r²SCAN+rVV10": -1.02, "optB88-vdW": -0.91, "RPBE": -1.09, "range": "0.18 eV, 18% of their mean size (0.11 eV without RPBE)", "signs": "agree"}, "clean": {"rev-vdW-DF2": 0.51, "r²SCAN+rVV10": 0.51, "optB88-vdW": 0.49, "RPBE": 0.42}}, "rise_from_the_clean_face_eV": {"rev-vdW-DF2": -1.43, "r²SCAN+rVV10": -1.53, "optB88-vdW": -1.4, "RPBE": -1.51, "range": "0.13 eV, 9% of their mean size (0.13 eV without RPBE)", "signs": "agree"}, "in_rev-vdW-DF2": {"bonded": "Pt to 6 Si", "bonded_on_the_clean_face": "Pt to 4 Pt and 2 Si", "bonds_to_the_slab_Å": {"Pt1–Si(l)": [2.44, 2.44, 2.45, 2.5, 2.55], "Pt1–Si(s)": [2.55]}, "bader_charge_e": -1.16, "work_function_eV": {"the_layer_alone": 4.58, "with_it": 4.61}, "wavenumbers_cm-1": "73 120 124", "structure_Å": "Pt1 0.00 0.00 1.54; Si(s) -1.35 1.40 -0.11; Si(l) -1.61 1.52 2.58; Si(l) 0.72 -2.34 1.68; Si(l) -1.71 -1.89 1.37; Si(l) 1.21 1.93 0.66; Si(l) 2.49 0.25 1.73"}, "notes_on_the_results": {"doubts": ["Pt* moves an atom of the slab or the layer by 0.84 Å, so it doesn't simply lie on the face as that was cut."]}, "run_times": ["a search for a fragment's layers with the learned potential PET-MAD (124 atoms): 2,722 s on 16 vCPUs (AMD EPYC).", "anneals by molecular dynamics, and relaxations with a learned potential, and not DFT (121 atoms): 119 s on one shared H100.", "relaxations with a learned potential, and not DFT, 2 runs (121 to 122 atoms): 1 to 9 s each on one shared H100.", "rev-vdW-DF2 relaxation of a slab in our DFT code, 9 runs (121 to 122 atoms): 128 to 279 s each on 16 vCPUs (AMD EPYC, Intel Xeon).", "rev-vdW-DF2 single point on a slab in our DFT code, with a search for lower electronic states, 3 runs (121 to 122 atoms): 32 to 302 s each on 16 vCPUs (AMD EPYC).", "a search for a fragment's poses with the learned potential PET-MAD (122 atoms): 215 s on 16 vCPUs (AMD EPYC).", "r²SCAN+rVV10 single point on a slab in our DFT code, with a search for lower electronic states, 2 runs (121 to 122 atoms): 143 to 257 s each on 16 vCPUs (AMD EPYC).", "optB88-vdW single point on a slab in our DFT code, with a search for lower electronic states, 2 runs (121 to 122 atoms): 40 to 61 s each on 16 vCPUs (AMD EPYC).", "RPBE single point on a slab in our DFT code, with a search for lower electronic states, 2 runs (121 to 122 atoms): 42 s each on 16 vCPUs (AMD EPYC).", "rev-vdW-DF2 force constants of an adsorbate by finite differences in our DFT code (122 atoms): 192 s on 16 vCPUs (AMD EPYC)."]}